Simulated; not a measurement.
{"molecule": "C6H6", "what": "How benzene ionises, takes up an electron and breaks into ions, in the gas", "formula": "C6H6", "smiles": "c1ccccc1", "about": "Each species is calculated as one molecule in vacuum, in its lowest form found. Molecules are chosen to fill series, and some have never been made.", "series": ["The ions of unsaturated hydrocarbons, in the gas", "The ions of the benzenes PhX, in the gas", "The ions of fluorobenzenes, in the gas", "Ions by the loss of H from unsaturated hydrocarbons, in the gas", "Ions by the loss of H from the benzenes PhX, in the gas", "Ions by the loss of all but Ph from the benzenes PhX, in the gas", "Ions by the loss of H from fluorobenzenes, in the gas"], "method": {"program": "PySCF 2.15.1, with density fitting. Our own code converges most of its orbitals, by direct minimisation, moves the atoms, and does some of its sums in a faster order.", "structures": "Relaxed in ωB97X-D3(BJ) and def2-TZVP (def2-SVP on C and H past 12 atoms), with core potentials beyond Kr, and with diffuse s and p functions for an anion. Differences of its forces gave the harmonic vibrations. Hirshfeld's charges and spins rest on spherical, spin-restricted Hartree–Fock atoms in their ground configurations, with fractional fillings.", "search": "A neutral's shapes, conformers and spins were searched with the learned potential OrbMol-v2, and then with DFT. Each ion was relaxed in its likely spins, first in def2-SVP, from the neutral's structure, from forms that the potential proposed and, with up to 8 atoms, from stretched and bent ones. It's the lowest form that any start reached, even if its bonds changed. Other isomers weren't searched for, and may lie lower.", "energies": "Differences of single points on those structures, with all electrons and scalar relativity (X2C), in x2c-TZVPPall with diffuse s, p and d functions (on H, x2c-TZVPall with a diffuse s). Each electronic state is the lowest found in ωB97X-D3(BJ), and the other methods start from it. Open shells are unrestricted, and so is a singlet where that was found to lower it. The main method is ωB97M-V, whose VV10 term is added after convergence, and B2GP-PLYP is a double hybrid. Each species has the spin that is lowest in ωB97M-V, unless all three other functionals put another lower. PBE0, and r²SCAN more so, tend to spread a hole or an extra electron too widely, which makes such ions too stable. An anion counts only if it holds its electron, in ωB97M-V and at its own structure, since the energy of one that doesn't depends on the basis.", "CCSD(T)": "On BHandHLYP's determinant of the same state, in x2c-QZVPPall with diffuse s to f functions (on H, x2c-TZVPPall with diffuse s and p). The empty orbitals are cut to the natural ones with fillings over about 10⁻⁴, and MP2 adds the rest. The valence is correlated, with the outer core of groups 1 to 12 and the filled d shell of groups 13 and 14. It isn't extrapolated to a complete basis.", "shared_terms": "Every method's value includes the same spin–orbit shift, from two-component X2C with Boettger's screening, in a split-valence basis, with 30% exact and 70% non-collinear Slater exchange, whose spin part is scaled where a transition metal's spin would otherwise change. In tests that scaling itself lowered a state by up to 0.14 eV (2% of an ionisation energy), and which states had it isn't recorded. The shift can also miss much of a degenerate level's lowering, which matters most in small radicals of heavy metals. Adiabatic values and thresholds are for 0 K, with the same unscaled zero-point energies. Vertical ones have none. An affinity is positive where the anion lies below the neutral.", "neutrals_whose_search_was_refined_in_PBE0-D3(BJ)_in_dft": ["C6H6", "Ph"]}, "checks_against_measurements": ["On 58 measured vertical ionisation energies of main-group molecules (all closed-shell, and mostly halides, hydrides and organics), ωB97M-V is off by a mean of 0.14 eV (1.3%), which passes the limit of 3% that was set beforehand, as do its trends. Its mean signed error is -0.7%, and its largest is 0.64 eV. Its differences between related molecules are 8% off, and 123 of the 123 that are clearly not zero have the right sign. The other methods' mean errors are PBE0-D3(BJ) 2.6% on 58, r²SCAN-D4 3.9% on 58, B2GP-PLYP-D3(BJ) 1.5% on 58, CCSD(T) 0.8% on 57.", "On 34 measured adiabatic ionisation energies of main-group molecules (mostly small hydrides, halides and alkyls, and none of Ga, In, Sn or Zn), ωB97M-V is off by a mean of 0.16 eV (1.6%), which passes the limit of 3% that was set beforehand, as do its trends. Its mean signed error is -1.5%, and its largest is 0.49 eV. Its differences between related molecules are 6% off, and 62 of the 63 that are clearly not zero have the right sign. The other methods' mean errors are PBE0-D3(BJ) 2.0% on 52, r²SCAN-D4 2.6% on 52, B2GP-PLYP-D3(BJ) 1.4% on 52, CCSD(T) 0.7% on 52. Cases that ωB97M-V was probably fitted to don't count for it.", "On 16 measured thresholds of dissociative ionisation (of halomethanes, three hydrides and three carbonyls), ωB97M-V is off by a mean of 0.25 eV (2.1%), which passes the limit of 3% that was set beforehand, as do its trends. Its mean signed error is -2.1%, and its largest is 0.86 eV. Its differences between related molecules are 8% off, and 20 of the 21 that are clearly not zero have the right sign. The other methods' mean errors are PBE0-D3(BJ) 0.8% on 16, r²SCAN-D4 2.1% on 16, B2GP-PLYP-D3(BJ) 4.0% on 16, CCSD(T) 1.0% on 14.", "Vertical affinities and the other thresholds have no check of their own."], "check_of_the_search": "120 of these molecules, of up to 25 atoms, were drawn at random and calculated again from other starts, with twice the search. Of 63 main-group ones, 59 kept their ionisation energies and adiabatic affinity within 0.05 eV (about 0.5% of an ionisation energy), and in 1 a value changed by over 0.2 eV or only one search found the ion. Of 57 with a transition metal, 54 kept their ionisation energies and adiabatic affinity within 0.05 eV (about 0.5% of an ionisation energy), and in none a value changed by over 0.2 eV or only one search found the ion.", "check_in_a_second_code": "Psi4 1.11 repeated ωB97M-V's single points for 56 small molecules drawn at random, from its own first guess and with no search for the electronic state. Of 99 adiabatic ionisation energies and affinities, 88 agree within 0.02 eV (about 0.2% of an ionisation energy, or 1% of an affinity), and 9 differ by over 0.1 eV. In 8 of those Psi4's total energies are the higher, as they would be if it stopped in a higher state. The median difference is 0.3 meV. ", "ionisation": {"vertical_ionisation_energy": {"eV": {"ωB97M-V": 9.31, "PBE0-D3(BJ)": 9.27, "r²SCAN-D4": 9.24, "B2GP-PLYP-D3(BJ)": 9.35, "CCSD(T)": 9.46}, "agreement": "They agree on its sign, and span 0.22 eV (2% of ωB97M-V's).", "of_which_eV": {"spin–orbit": 0.0}}, "adiabatic_ionisation_energy": {"eV": {"ωB97M-V": 9.08, "PBE0-D3(BJ)": 9.06, "r²SCAN-D4": 9.02, "B2GP-PLYP-D3(BJ)": 9.14, "CCSD(T)": 9.23}, "agreement": "They agree on its sign, and span 0.21 eV (2% of ωB97M-V's).", "of_which_eV": {"zero-point": -0.07, "spin–orbit": 0.0}}, "the_ion's_relaxation_from_the_neutral's_structure_in_ωB97M-V_eV": -0.16, "the_orbital_that_is_emptied_in_ωB97M-V": {"percent_on": {"C 2p": 98}, "rms_radius_Å": 1.8, "without_that_electron_it_is_a": "doublet"}}, "attachment": {"notes": ["At the neutral's structure, C6H6⁻ isn't bound in these calculations, so no vertical affinity is given.", "No form of C6H6⁻ was found that holds its electron and lies less than 1 eV above C6H6, in ωB97X-D3(BJ) and without zero-point energy."]}, "breaking": {"a_threshold_is": "The least energy that an electron has to bring, for two parts at rest in their lowest forms. An ion can appear later than that, since no barrier or rate of breaking is calculated, and attachment happens only at the molecule's resonances, which aren't calculated either. A negative threshold means that the step gives out energy. To break a bond into neutrals or an ion pair, an electron usually has to excite the molecule first, which can take several eV more than the energy given. Only the breaks that are listed were calculated, and another, such as one within a ligand or the loss of H2 or HX, may need less.", "breaks": [{"parts": [{"species": "Ph", "name": "phenyl radical", "spins": {"Ph": "doublet", "Ph⁺": "singlet", "Ph⁻": "singlet"}, "in_ωB97M-V_eV": {"adiabatic ionisation energy": 8.08, "adiabatic electron affinity": 1.12}}, {"species": "H", "name": "hydrogen atom", "spins": {"H": "doublet", "H⁺": "singlet", "H⁻": "singlet"}, "in_ωB97M-V_eV": {"adiabatic ionisation energy": 13.45, "adiabatic electron affinity": 0.76}}], "thresholds": [{"bond dissociation energy at 0 K": "C6H6 → Ph + H", "eV": {"ωB97M-V": 4.83, "PBE0-D3(BJ)": 4.65, "r²SCAN-D4": 4.56, "B2GP-PLYP-D3(BJ)": 4.77, "CCSD(T)": 4.8}, "agreement": "They agree on its sign, and span 0.27 eV (6% of ωB97M-V's).", "of_which_eV": {"zero-point": -0.36, "spin–orbit": 0.0}}, {"dissociative ionisation": "e⁻ + C6H6 → Ph⁺ + H + 2 e⁻", "eV": {"ωB97M-V": 12.91, "PBE0-D3(BJ)": 12.9, "r²SCAN-D4": 12.8, "B2GP-PLYP-D3(BJ)": 12.94, "CCSD(T)": 13.03}, "agreement": "They agree on its sign, and span 0.23 eV (2% of ωB97M-V's).", "of_which_eV": {"zero-point": -0.41, "spin–orbit": 0.0}, "dissociation_energy_of_C6H6⁺_into_these_in_ωB97M-V_eV": 3.83}, {"dissociative ionisation": "e⁻ + C6H6 → Ph + H⁺ + 2 e⁻", "eV": {"ωB97M-V": 18.28, "PBE0-D3(BJ)": 18.29, "r²SCAN-D4": 18.17, "B2GP-PLYP-D3(BJ)": 18.35, "CCSD(T)": 18.4}, "agreement": "They agree on its sign, and span 0.23 eV (1% of ωB97M-V's).", "of_which_eV": {"zero-point": -0.36, "spin–orbit": 0.0}, "dissociation_energy_of_C6H6⁺_into_these_in_ωB97M-V_eV": 9.2}, {"dissociative attachment": "e⁻ + C6H6 → Ph⁻ + H", "eV": {"ωB97M-V": 3.71, "PBE0-D3(BJ)": 3.74, "r²SCAN-D4": 3.71, "B2GP-PLYP-D3(BJ)": 3.71, "CCSD(T)": 3.68}, "agreement": "They agree on its sign, and span 0.06 eV (2% of ωB97M-V's).", "of_which_eV": {"zero-point": -0.42, "spin–orbit": 0.0}}, {"dissociative attachment": "e⁻ + C6H6 → Ph + H⁻", "eV": {"ωB97M-V": 4.07, "PBE0-D3(BJ)": 4.07, "r²SCAN-D4": 3.88, "B2GP-PLYP-D3(BJ)": 4.27, "CCSD(T)": 4.08}, "agreement": "They agree on its sign, and span 0.39 eV (10% of ωB97M-V's).", "of_which_eV": {"zero-point": -0.36, "spin–orbit": 0.0}}, {"ion pair": "e⁻ + C6H6 → Ph⁺ + H⁻ + e⁻", "eV": {"ωB97M-V": 12.14, "PBE0-D3(BJ)": 12.32, "r²SCAN-D4": 12.12, "B2GP-PLYP-D3(BJ)": 12.43, "CCSD(T)": 12.31}, "agreement": "They agree on its sign, and span 0.31 eV (3% of ωB97M-V's).", "of_which_eV": {"zero-point": -0.41, "spin–orbit": 0.0}}]}], "notes": ["In ωB97M-V the lowest dissociative ionisation here is e⁻ + C6H6 → Ph⁺ + H + 2 e⁻, at 12.91 eV. It's the lowest in the other methods too.", "In ωB97M-V the lowest dissociative attachment here is e⁻ + C6H6 → Ph⁻ + H, at 3.71 eV. It's the lowest in the other methods too."]}, "structures": [{"species": "C6H6", "spin": "singlet", "in_ωB97X-D3(BJ)": {"parts": [{"part": "CH", "count": 1, "distances_Å": {"C–H": 1.085}, "Hirshfeld_charge_e": 0.0}, {"part": "CH", "count": 4, "distances_Å": {"C–C": 1.39, "C–H": 1.085}, "Hirshfeld_charge_e": 0.0}, {"part": "CH", "count": 1, "distances_Å": {"C–C": [1.39, 1.39], "C–H": 1.085}, "Hirshfeld_charge_e": 0.0}], "zero_point_energy_eV": 2.755, "atoms_Å": "C 0.000 0.000 0.000; C 0.039 1.387 -0.071; C 1.262 2.048 -0.084; C 2.445 1.321 -0.028; C 2.406 -0.066 0.041; C 1.183 -0.727 0.055; H -0.954 -0.516 0.012; H -0.884 1.955 -0.115; H 1.293 3.131 -0.138; H 3.400 1.837 -0.039; H 3.330 -0.633 0.084; H 1.153 -1.810 0.109"}}, {"species": "C6H6⁺", "spin": "doublet", "⟨S²⟩_in_ωB97M-V": 0.77, "starts_relaxed": {"by the learned potential": 14, "by DFT": 2}, "in_ωB97X-D3(BJ)": {"parts": [{"part": "CH", "count": 1, "distances_Å": {"C–H": 1.084}, "Hirshfeld_charge_e": 0.13, "Hirshfeld_spin": 0.07}, {"part": "CH", "count": 2, "distances_Å": {"C–C": 1.426, "C–H": 1.086}, "Hirshfeld_charge_e": 0.23, "Hirshfeld_spin": 0.37}, {"part": "CH", "count": 1, "distances_Å": {"C–C": 1.425, "C–H": 1.083}, "Hirshfeld_charge_e": 0.13, "Hirshfeld_spin": 0.06}, {"part": "CH", "count": 1, "distances_Å": {"C–C": 1.362, "C–H": 1.084}, "Hirshfeld_charge_e": 0.13, "Hirshfeld_spin": 0.07}, {"part": "CH", "count": 1, "distances_Å": {"C–C": [1.362, 1.425], "C–H": 1.083}, "Hirshfeld_charge_e": 0.13, "Hirshfeld_spin": 0.06}], "zero_point_energy_eV": 2.688, "atoms_Å": "C 0.000 0.000 0.000; C 0.064 1.423 -0.074; C 1.309 2.118 -0.088; C 2.467 1.404 -0.031; C 2.402 -0.019 0.042; C 1.158 -0.714 0.057; H -0.967 -0.489 0.009; H -0.859 1.991 -0.119; H 1.313 3.200 -0.144; H 3.434 1.893 -0.039; H 3.326 -0.588 0.088; H 1.153 -1.796 0.114"}}], "run_times": ["ωB97X-D3(BJ) relaxations of a neutral species, with its vibrations, and its single points in four functionals and with spin–orbit coupling, and its ions at that structure, its Hartree–Fock orbitals and its dipole in small fields, in PySCF, 3 runs (1 to 12 atoms): 6 to 1,164 s each on 4 vCPUs (AMD EPYC).", "CCSD(T) in a quadruple-zeta basis, in PySCF, 9 runs (11 to 12 atoms): 66 to 633 s each on 8 vCPUs (AMD EPYC, Intel Xeon).", "search over the ions' shapes, conformers and spins, with the learned potential OrbMol-v2, 2 runs (11 to 12 atoms): 35 to 37 s each on 4 vCPUs (AMD EPYC).", "ωB97X-D3(BJ) relaxations of a cation, with its vibrations, and its single points in four functionals and with spin–orbit coupling, in PySCF, 3 runs (1 to 12 atoms): 4 to 923 s each on 4 vCPUs (AMD EPYC).", "ωB97X-D3(BJ) relaxations of an anion, in PySCF (12 atoms): 112 s on 4 vCPUs (AMD EPYC).", "ωB97X-D3(BJ) relaxations of an anion, with its vibrations, and its single points in four functionals and with spin–orbit coupling, in PySCF, 2 runs (1 to 11 atoms): 4 to 691 s each on 4 vCPUs (AMD EPYC, Intel Xeon).", "CCSD(T) in a quadruple-zeta basis, in PySCF, 3 runs (1 atoms): 4 s each on 4 vCPUs (AMD EPYC)."]}